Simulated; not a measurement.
{"material": "amorphous Zr₅₆Hf₄₄ oxide", "family": "amorphous high-κ oxides", "design": {"base": "Zr", "second": "Hf", "second_percent": 44, "third": null, "third_percent": 0, "fourth": null, "fourth_percent": 0, "nitrogen": 0}, "nominal_atomic_percent": {"Hf": 14.67, "O": 66.67, "Zr": 18.67}, "method": "One cell of this glass, which learned potentials quenched from the melt and DFT then relaxed. One cell's values scatter about the glass's. Springs kept the hot anions from pairing. So fast a quench leaves more disorder than a real glass has, and the composition may really crystallise or unmix. VASP then calculated the cells in r²SCAN+rVV10 at one k-point, without spin. A cell counts as relaxed if no force is over 0.15 eV/Å. A learned potential proposes how the ions follow a strain or a field, and directions in which it slides are pinned. That can leave one cell's modulus a fifth too high. The moduli are Voigt's averages, an upper bound. Neighbours are counted within 1.32 times the cation's usual distance to its three nearest anions, and their means are over the cations. The mean bond length averages each kind of bond's median. The formation energy is from the elements' crystals and molecules, whose runs had their own cutoff and k-meshes, with no correction. The electrons' responses are plain r²SCAN's. The spectrum is of independent electrons on a finer mesh, with the empty bands raised by HSE06's shift. Tauc's line is fitted where α is 30,000 to 200,000 per cm, and no gap is given where it ends well below the cells' lowest transitions. The index is at 633 nm, from ε∞ in a finite field, with that spectrum's dispersion.", "check_against_measurements": {"summary": "Against measurements on dense films and bulk glasses of oxides and oxynitrides, this method's mean error, and its root-mean-square error in a change, were: density 1% low and 5% (45 cases); Young's modulus 18% low and 21% (29 cases); index 1% high and 3% (34 cases); dielectric constant κ 3% low and 37% (76 cases); Tauc gap 13% low and 23% (31 cases, and 1 with no value). Over amorphous materials of all sorts, they were 1% high and 2% for 50 bond lengths, and 1% high and 13% for 53 coordination numbers. No formation energy or thermal conductivity was compared.", "properties": {"density": {"bar": "met", "least_change_taken_as_resolved": "12%"}, "Young's modulus": {"bar": "missed, with an error in a change of 21% (23% among films), against a bar of 11% and 64% for predicting no change", "least_change_taken_as_resolved": "26%"}, "refractive index": {"bar": "missed, with an error in a change of 4.1% among films, against a bar of 3.5% and 19% for predicting no change", "least_change_taken_as_resolved": "7%"}, "dielectric constant κ": {"bar": "missed, with an error in a change of 37% (45% among films), against a bar of 15% and 90% for predicting no change", "least_change_taken_as_resolved": "57%"}, "Tauc gap": {"bar": "missed, with an error in a change of 23%, against a bar of 9% and 39% for predicting no change", "least_change_taken_as_resolved": "26%"}, "mean bond length": {"bar": "missed, with an error in a change of 2.7% among films, against a bar of 2% and 22% for predicting no change", "least_change_taken_as_resolved": "4%"}, "mean coordination number": {"bar": "missed, with an error in a change of 13% (15% among films), against a bar of 10% and 69% for predicting no change", "least_change_taken_as_resolved": "17%"}}}, "known_limit": "In the comparison with measurements, five of nine films with much La or Zr had a calculated κ of 1.6 to 1.8 times the measured one, though two of LaLuO₃ had a third too little. So a rise in κ that comes from adding either may not be real.", "atoms_in_the_cell": {"Hf": 15, "O": 68, "Zr": 19}, "density_g_per_cm3": 7.068, "youngs_modulus_gpa": 110.969, "mean_coordination": 6.324, "mean_bond_length_angstrom": 2.111, "formation_energy_ev_per_atom": -3.674, "static_dielectric_constant": 20.344, "refractive_index": 2.122, "tauc_gap_ev": 5.294, "bulk_modulus_gpa": 108.177, "shear_modulus_gpa": 41.748, "electronic_dielectric_constant": 4.359, "hse06_gap_between_levels_at_gamma_ev": 5.324, "failures": [], "structure_from_the_learned_potential": {"cubic_cell_side_angstrom": 10.909, "positions_angstrom": {"Hf": [[2.033, 8.508, 2.71], [1.561, 4.995, 0.961], [1.378, 4.006, 7.824], [10.858, 10.147, 10.251], [2.517, 1.758, 10.145], [9.262, 5.088, 7.795], [5.806, 3.285, 6.542], [1.828, 3.758, 3.907], [7.055, 6.428, 6.082], [7.101, 3.374, 3.194], [4.053, 6.229, 7.642], [9.831, 9.094, 2.06], [3.784, 9.064, 5.727], [4.602, 6.244, 4.106], [1.315, 0.748, 2.341]], "O": [[4.011, 0.326, 9.504], [5.152, 10.218, 4.695], [4.214, 4.308, 7.12], [8.617, 4.528, 9.718], [10.651, 6.16, 9.234], [0.088, 5.441, 6.808], [9.612, 10.371, 8.788], [8.95, 10.223, 5.158], [1.449, 3.631, 10.107], [1.901, 6.979, 1.355], [5.904, 4.952, 10.54], [9.01, 3.61, 4.176], [8.525, 2.002, 10.516], [7.321, 0.128, 7.03], [0.196, 0.952, 5.619], [7.631, 5.231, 2.569], [0.918, 9.802, 1.399], [3.859, 8.928, 1.982], [0.308, 2.371, 3.138], [1.005, 8.637, 9.161], [6.047, 4.959, 4.952], [7.786, 9.217, 2.524], [0.612, 5.168, 3.11], [4.858, 7.186, 5.971], [10.42, 4.618, 0.762], [10.166, 8.312, 0.164], [2.69, 7.91, 7.2], [7.206, 8.458, 6.102], [4.488, 7.258, 9.332], [1.454, 3.316, 5.867], [7.013, 9.182, 8.791], [9.22, 7.046, 2.133], [6.425, 7.537, 3.914], [3.335, 5.366, 0.085], [8.136, 1.551, 2.898], [4.599, 9.751, 7.493], [6.086, 6.061, 7.877], [3.104, 7.755, 4.275], [3.221, 4.974, 4.466], [6.712, 2.909, 1.096], [4.266, 2.696, 10.595], [7.739, 6.79, 0.003], [1.979, 10.263, 3.805], [8.865, 6.276, 5.201], [10.398, 10.876, 3.206], [5.666, 0.41, 2.244], [4.988, 6.18, 2.079], [8.4, 6.963, 7.914], [4.326, 1.7, 6.014], [2.73, 1.789, 3.946], [0.495, 1.447, 0.315], [5.044, 3.188, 2.955], [10.59, 8.632, 6.63], [2.977, 0.781, 1.121], [1.498, 0.165, 9.276], [6.301, 0.132, 10.56], [6.183, 2.321, 8.348], [3.268, 9.079, 10.547], [9.254, 10.603, 0.744], [2.371, 2.224, 8.045], [7.662, 4.295, 6.905], [0.123, 8.341, 3.628], [2.209, 5.725, 8.333], [5.815, 8.202, 0.461], [2.206, 10.278, 6.387], [10.431, 3.318, 8.328], [2.601, 3.683, 1.94], [6.475, 2.234, 4.841]], "Zr": [[10.264, 3.017, 10.339], [5.957, 0.088, 8.458], [6.973, 7.213, 1.943], [9.622, 6.391, 10.904], [8.596, 9.485, 7.349], [2.809, 9.637, 8.695], [4.653, 4.016, 1.032], [4.537, 10.443, 0.673], [0.768, 7.235, 7.755], [7.078, 9.521, 4.464], [6.923, 3.383, 9.973], [0.221, 9.858, 5.096], [2.305, 1.445, 6.178], [9.717, 1.65, 4.244], [9.53, 5.526, 3.561], [4.79, 1.372, 3.938], [7.607, 0.782, 1.056], [3.913, 7.303, 0.438], [6.572, 7.349, 9.376]]}}, "structure_relaxed_by_dft": {"cubic_cell_side_angstrom": 10.891, "positions_angstrom": {"Hf": [[2.029, 8.484, 2.698], [1.566, 4.974, 0.952], [1.394, 4.009, 7.824], [10.847, 10.122, 10.246], [2.523, 1.755, 10.139], [9.241, 5.07, 7.78], [5.775, 3.275, 6.519], [1.833, 3.744, 3.899], [7.036, 6.431, 6.072], [7.093, 3.373, 3.188], [4.036, 6.231, 7.615], [9.817, 9.084, 2.066], [3.746, 9.059, 5.695], [4.6, 6.242, 4.095], [1.324, 0.753, 2.344]], "O": [[4.005, 0.313, 9.498], [5.131, 10.2, 4.684], [4.178, 4.302, 7.109], [8.605, 4.521, 9.712], [10.625, 6.147, 9.215], [0.095, 5.429, 6.796], [9.6, 10.363, 8.781], [8.942, 10.229, 5.136], [1.451, 3.629, 10.088], [1.894, 6.956, 1.349], [5.906, 4.968, 10.512], [8.994, 3.606, 4.167], [8.499, 2.001, 10.491], [7.302, 0.13, 6.993], [0.202, 0.955, 5.616], [7.62, 5.228, 2.572], [0.925, 9.782, 1.401], [3.861, 8.894, 1.984], [0.311, 2.37, 3.14], [1.002, 8.623, 9.136], [6.033, 4.944, 4.954], [7.773, 9.219, 2.508], [0.621, 5.154, 3.109], [4.858, 7.192, 5.95], [10.404, 4.599, 0.771], [10.164, 8.293, 0.178], [2.677, 7.89, 7.152], [7.219, 8.451, 6.075], [4.458, 7.277, 9.303], [1.459, 3.319, 5.864], [6.992, 9.166, 8.762], [9.197, 7.042, 2.139], [6.418, 7.528, 3.904], [3.333, 5.347, 0.073], [8.127, 1.55, 2.887], [4.579, 9.741, 7.455], [6.057, 6.061, 7.854], [3.103, 7.719, 4.252], [3.231, 4.957, 4.451], [6.708, 2.925, 1.097], [4.277, 2.695, 10.567], [7.736, 6.797, 10.891], [2.001, 10.222, 3.825], [8.853, 6.24, 5.219], [10.403, 10.856, 3.204], [5.674, 0.399, 2.242], [4.986, 6.157, 2.067], [8.376, 6.943, 7.907], [4.308, 1.704, 6.003], [2.716, 1.772, 3.938], [0.516, 1.461, 0.346], [5.035, 3.176, 2.95], [10.545, 8.62, 6.623], [2.987, 0.771, 1.131], [1.503, 0.16, 9.287], [6.299, 0.135, 10.535], [6.157, 2.3, 8.317], [3.232, 9.064, 10.552], [9.264, 10.597, 0.748], [2.361, 2.211, 8.047], [7.62, 4.278, 6.929], [0.126, 8.319, 3.625], [2.201, 5.736, 8.336], [5.801, 8.2, 0.453], [2.175, 10.259, 6.395], [10.421, 3.325, 8.324], [2.608, 3.661, 1.932], [6.462, 2.222, 4.827]], "Zr": [[10.24, 3.007, 10.327], [5.936, 0.096, 8.427], [6.964, 7.204, 1.935], [9.612, 6.374, 0.004], [8.583, 9.481, 7.334], [2.809, 9.608, 8.684], [4.654, 4.017, 1.032], [4.541, 10.406, 0.668], [0.758, 7.221, 7.733], [7.066, 9.531, 4.446], [6.902, 3.38, 9.939], [0.221, 9.841, 5.095], [2.282, 1.444, 6.179], [9.69, 1.639, 4.24], [9.527, 5.523, 3.566], [4.778, 1.359, 3.927], [7.6, 0.775, 1.056], [3.9, 7.287, 0.433], [6.555, 7.334, 9.36]]}}, "run_times": ["melt and quench on the learned potential PET-MAD-S 1.6, 6 runs (102 atoms): 4,083 to 8,525 s each on 4 vCPUs (AMD EPYC, Intel Xeon).", "r²SCAN+rVV10 relaxation in VASP, 6 runs (102 atoms): 311 to 1,304 s each on 16 vCPUs (AMD EPYC, Intel Xeon).", "r²SCAN response to a field in VASP, 4 runs (102 atoms): 1,304 to 2,703 s each on 16 vCPUs (AMD EPYC, Intel Xeon).", "r²SCAN+rVV10 force constants in VASP, 4 runs (102 atoms): 494 to 635 s each on 16 vCPUs (AMD EPYC, Intel Xeon).", "r²SCAN+rVV10 elastic constants in VASP, 5 runs (102 atoms): 901 to 1,214 s each on 16 vCPUs (AMD EPYC, Intel Xeon).", "HSE06 levels in VASP, 4 runs (102 atoms): 177 to 217 s each on 16 vCPUs (AMD EPYC, Intel Xeon).", "r²SCAN optical spectrum in VASP, 4 runs (102 atoms): 683 to 1,118 s each on 16 vCPUs (AMD EPYC, Intel Xeon).", "r²SCAN+rVV10 elastic constants in VASP, with no result: 856 s on 16 vCPUs (AMD EPYC)."]}